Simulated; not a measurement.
{"formula": "KMnPuS3", "space_group": "Cmcm", "property": "electric field gradients and quadrupole couplings", "method": {"name": "r²SCAN+rVV10", "program": "dft", "known_error": "In our tests on 74 crystals, none a known magnet or with a U, 83 quadrupole couplings lay typically 10% from the measured ones, but small ones can be far off, and in four salts with nearly degenerate d orbitals Fe's Mössbauer splittings were mostly 1.6 to 3 times too large."}, "notes": ["The gradients are for atoms at rest. Vzz is the tensor's principal value of largest size. A coupling is the size of eQVzz/h, for the isotope's tabulated quadrupole moment Q (Stone, IAEA, INDC(NDS)-0833, 2021). A site's number counts its element's sites in the structure's order.", "Spin–orbit coupling is left out, which can move the gradients at and beside Pu. In our tests it moved some heavy elements' by next to nothing, and Bi's in Bi₂Se₃ by over half.", "The gradients are those of the magnetic state, whose order, uneven filling of the orbitals or slight distortion can give a site a gradient or an asymmetry that the structure's symmetry forbids. Where it makes a site's atoms differ, the largest is given. An NQR line leaves out the hyperfine field of that order, which would split it.", "The remaining notes are on the crystal's structure and ground state.", "A partly filled 5f shell has several states in r²SCAN, and a calculation can end in one that is up to 0.1 eV per atom above the lowest, with another gap and another ranking of the magnetic orders.", "r²SCAN puts the filled 5f levels of plutonium too high and the empty ones too low, so the real gap may be much wider than r²SCAN's.", "With spin–orbit coupling a gap in r²SCAN+rVV10 is usually too narrow, so it needn't be nearer the real one than the gap without.", "r²SCAN+rVV10 can choose the wrong magnetic order, or give one to a crystal that really has none."], "caution": "The crystal's structure or ground state is in some doubt; see the notes after the results.", "values": {"sites": {"K": {"Vzz_1e21_V_per_m2": 0.23, "asymmetry": 0.56, "isotope": "39K", "quadrupole_coupling_size_MHz": 0.33, "highest_NQR_line_MHz": 0.173}, "Mn": {"Vzz_1e21_V_per_m2": -3.55, "asymmetry": 0.51, "Vzz_axis": "along c", "isotope": "55Mn", "quadrupole_coupling_size_MHz": 28.4, "highest_NQR_line_MHz": 8.14}, "Pu": {"Vzz_1e21_V_per_m2": null}, "S1": {"Vzz_1e21_V_per_m2": 3.65, "asymmetry": 0.39, "isotope": "33S", "quadrupole_coupling_size_MHz": 6.13, "highest_NQR_line_MHz": 3.14}, "S2": {"Vzz_1e21_V_per_m2": 2.93, "asymmetry": 0.33, "isotope": "33S", "quadrupole_coupling_size_MHz": 4.92, "highest_NQR_line_MHz": 2.5}}}, "structure": {"cell": {"a": 4.095, "b": 13.695, "c": 10.856}, "sites": [["K", "4c", 0, 0.2564, 0.25], ["Mn", "4c", 0, 0.5349, 0.25], ["Pu", "4a", 0, 0, 0], ["S", "4c", 0, 0.9388, 0.25], ["S", "8f", 0, 0.3727, 0.5685]], "relaxed_in": "r²SCAN+rVV10", "starting_structure": "a calculated one from the Alexandria database"}, "ground_state": {"method": "r²SCAN+rVV10", "program": "dft", "energy_above_hull_meV_per_atom": 33, "magnetic_order": "antiferromagnetic"}, "notes_on_the_results": {"notes": ["In 10²¹ V/m², Vzz comes out as +21.2 (asymmetry 0.57) at Pu. That isn't given as a value, since the f shell may be partly filled, and this calculation can't be relied on for which of its orbitals are filled.", "By Löwdin's projections, Mn's d orbitals hold 5.41 electrons, and dxy + dx²−y² − (dxz + dyz)/2 − dz² is −0.03, with z along the axis of Vzz. These counts move charge from anions to cations, so they compare only between sites with like neighbours, and to about 0.03 electron. A positive imbalance makes Vzz more positive, but uneven p orbitals, which aren't counted, often outweigh it.", "The remaining notes are on the crystal's structure and ground state.", "The ground state's moments on plutonium are the spins alone, without the orbital moments that spin–orbit coupling brings. The real moments on plutonium, and their order, may be quite different, or they may vanish."]}, "run_times": {"this_property": ["r²SCAN+rVV10 single point with electric field gradients (24 atoms, 72 k-points, spin-polarised): 6.0 min on 16 vCPUs (Intel Xeon).", "r²SCAN+rVV10 single point (24 atoms, 72 k-points, spin-polarised): 2.2 min on 16 vCPUs (Intel Xeon).", "Together these used 2.2 vCPU-hours."]}}